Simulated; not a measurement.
{"formula": "CaMg6VO8", "space_group": "P4/mmm", "property": "orbital make-up of the electronic states", "method": {"name": "r²SCAN+U (U = 1 eV on V), with Löwdin's projections of the states", "program": "our DFT code", "known_error": "In our tests on eleven compounds of Cr to Ni, VASP's U, which acts on other orbitals than our DFT code's, gave the d states 1 to 9 points more of the valence edge, in one made the lowest empty state another band's, and moved the d states' centre up by up to 0.4 eV and the anion's p down by up to 0.6 in the five where those were compared, while another choice of orbitals often changes a share by 10 to 60% of itself."}, "notes": ["Our DFT code projects the states on free atoms' orbitals, made orthogonal by Löwdin's method, and our own script averages over energy, so counts and shares are approximate.", "A shell's centre is the mean energy of the middle 80% of its filled states, over all its element's atoms, and its marks are the means around their 10% and 90% points. Its count includes its share of the bonds, so a formally empty shell has one too.", "What a shell has below the lowest energy that is counted, as in the 2s bands of N, O and F, is left out, so its count can be short.", "Energies are from the valence-band top, and states are counted down to −12 eV. A shell may have gaps between its marks, so its centre is a mean and needn't be a level. Weight in a distant band can pull a mark far out, and the centre too.", "The U lowers the filled states of the shell that it acts on and raises the empty ones, so these figures depend on its size.", "The shares of the highest filled and the lowest empty state are means over any states that are degenerate with them. Those within 0.3 eV can differ, since a flatter band nearby can outweigh that state.", "The empty d shell of Ca is projected on for the shares, and not for the counts.", "The d shell of Ca is wide enough to take in part of the neighbours' states, so its weight in the filled states can be too high.", "The remaining notes are on the crystal's structure and ground state.", "In our tests on oxides, the gap in r²SCAN with a U missed measured ones by 0.5 eV on average, and was about as often too wide as too narrow.", "r²SCAN+U can choose the wrong magnetic order, or give one to a crystal that really has none."], "caution": "Some of these results are doubtful; see the notes after them.", "structure": {"cell": {"a": 4.327, "c": 8.589}, "sites": [["Ca", "1a", 0, 0, 0], ["Mg", "1b", 0, 0, 0.5], ["Mg", "1d", 0.5, 0.5, 0.5], ["Mg", "4i", 0, 0.5, 0.2574], ["V", "1c", 0.5, 0.5, 0], ["O", "2e", 0, 0.5, 0.5], ["O", "2f", 0, 0.5, 0], ["O", "2g", 0, 0, 0.2651], ["O", "2h", 0.5, 0.5, 0.2552]], "relaxed_in": "r²SCAN+U (U = 1 eV on V)", "starting_structure": "a calculated one from the Materials Project"}, "values": {"filled_shells": {"V 3d": {"electrons_per_atom": 3.6, "centre_eV": -1.26, "lower_mark_eV": -5.4, "upper_mark_eV": -0.2}, "O 2p": {"electrons_per_atom": 5.4, "centre_eV": -4.66, "lower_mark_eV": -6.4, "upper_mark_eV": -3.5}}, "shares_within_0.3_eV_of_the_valence_band_top_percent": {"V 3d": 84, "O 2p": 13, "Ca 3d": 1, "the rest": 1}, "shares_within_0.3_eV_of_the_conduction_band_bottom_percent": {"O 2p": 3, "V 3d": 1, "the rest": 95}, "shares_of_the_highest_filled_state_percent": {"V 3d": 78, "O 2p": 21, "the rest": 1}, "shares_of_the_lowest_empty_state_percent": {"V 3d": 1, "the rest": 98}}, "ground_state": {"method": "r²SCAN+U", "program": "our DFT code", "energy_above_hull_meV_per_atom": 77, "magnetic_order": "antiferromagnetic"}, "notes_on_the_results": {"notes": ["The rest of the states lies in shells that aren't named, such as most elements' outer s, or in no orbital, as between the atoms. At the conduction-band bottom it is so large that the named shells are a poor description. Most metals' empty p shells aren't projected on, so their neighbours' counts and shares take in part of that weight.", "The remaining notes are on the crystal's structure and ground state.", "Learned potentials relaxed some other structures of this formula and put them higher, and DFT didn't calculate them, so one may still be lower.", "The lowest calculated mixture of competing phases rests on the fitted energy of V, with which that metal's compounds are usually off by 0.1 eV for each of its atoms, and seldom by over 0.3. Alloys and other metal-rich compounds of V are left out in r²SCAN+U, and one of them might lower the mixture."]}, "run_times": {"this_property": ["Our DFT code, r²SCAN+U single point with density of states, 2 runs (32 atoms, 48 k-points, 567-point k-mesh for the density of states, spin-polarised): 52 to 59 s each on 16 vCPUs (AMD EPYC).", "Of these, the runs added for the analysis of the shells (methods run: r²SCAN+U) used 16 vCPU-minutes.", "Of these, the runs added for the analysis of the band edges (methods run: r²SCAN+U) used 14 vCPU-minutes.", "A calculation may also rest on runs that weren't added for it."]}}